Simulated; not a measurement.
{"formula": "C10H12N8S2Zn", "space_group": "C2/c", "property": "band gap under pressure", "method": {"name": "r²SCAN+rVV10, from cells of slightly less and more volume with the shape and atoms relaxed, at 0 K", "program": "dft", "known_error": "In our tests of r²SCAN on nine mostly stiff crystals without moments, the gap's dE/d ln V was on average 1.0 eV from the measured one and its dE/dP 7 meV per GPa, though a soft crystal's error per GPa can be many times that."}, "notes": ["Its molecules, chains or layers are only weakly bound to one another, so the modulus, and any slope per GPa, is rough.", "The remaining notes are on the crystal's structure and ground state.", "The gap in r²SCAN+rVV10 is typically 20 to 30% too narrow, by our tests."], "caution": "Some of these results are doubtful; see the notes after them.", "values": {"gap_slope_with_pressure_meV_per_GPa": -41.8, "gap_slope_with_log_volume_eV": 0.43, "least_direct_gap_slope_with_log_volume_eV": 0.46, "hydrostatic_bulk_modulus_GPa": 10.4}, "structure": {"cell": {"a": 14.038, "b": 5.654, "c": 19.77, "beta": 102.55}, "sites": [["Zn", "4e", 0, 0.2312, 0.25], ["C", "8f", 0.0808, 0.042, 0.6398], ["C", "8f", 0.0907, 0.4219, 0.8571], ["C", "8f", 0.1731, 0.4254, 0.7786], ["C", "8f", 0.1729, 0.0717, 0.9233], ["C", "8f", 0.24, 0.3587, 0.02], ["N", "8f", 0.0512, 0.0661, 0.1818], ["N", "8f", 0.1003, 0.4594, 0.3007], ["N", "8f", 0.1546, 0.245, 0.8676], ["N", "8f", 0.2082, 0.245, 0.8183], ["H", "8f", 0.0382, 0.4557, 0.8886], ["H", "8f", 0.1066, 0.059, 0.9435], ["H", "8f", 0.1856, 0.0965, 0.3998], ["H", "8f", 0.1998, 0.5219, 0.2335], ["H", "8f", 0.1767, 0.3287, 0.0429], ["H", "8f", 0.2234, 0.5102, 0.9849], ["S", "8f", 0.1183, 0.1972, 0.5826]], "relaxed_in": "r²SCAN+rVV10", "starting_structure": "a measured one from the Crystallography Open Database"}, "ground_state": {"method": "r²SCAN+rVV10", "program": "dft", "energy_above_hull_meV_per_atom": 212, "band_gap_eV": 4.24, "magnetic_order": "none"}, "notes_on_the_results": {"notes": ["With 2% less and more volume (steps of 0.02 in ln V), and the shape and atoms relaxed, the pressure changes by +0.22 and −0.20 GPa, which is a bulk modulus of 10.4 GPa. Each 1% of volume changes a by 0.71%, b by 0.74% and c by −0.48%, and the angles too.", "The r²SCAN+rVV10 gap changes by −10 meV when squeezed and by +7 meV when stretched, so dE/d ln V is 0.43 eV and dE/dP is −41.8 meV per GPa.", "The least direct gap changes by −10 meV when squeezed and by +8 meV when stretched, so its dE/d ln V is 0.46 eV and its dE/dP is −44.1 meV per GPa.", "A slope of under 1 eV in the volume is within the method's error, so even its sign is unsure.", "The remaining notes are on the crystal's structure and ground state.", "Its volume ends 6% smaller and its cell's a ends 8% shorter than in the measured structure from which it began. The calculation leaves out thermal and zero-point expansion."]}, "run_times": {"this_property": ["r²SCAN+rVV10 relaxation in a fixed cell, 9 runs (66 atoms, 54 k-points): from 28 s (1 step) to 1.8 min (5 steps) on 16 vCPUs, summing to 12 min.", "r²SCAN+rVV10 single point with band energies, 3 runs (66 atoms, 15 k-points): from 17 s (bands at 28 k-points) to 20 s (bands at 32 k-points) on 16 vCPUs (AMD EPYC), summing to 57 s.", "Together these used 3.3 vCPU-hours."]}}